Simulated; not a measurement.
{"formula": "ScZrGa4", "space_group": "Immm", "property": "electric field gradients and quadrupole couplings", "method": {"name": "r²SCAN", "program": "dft", "known_error": "In our tests on 74 crystals, 83 quadrupole couplings of various elements lay typically 10% from the measured ones, and within 25% four times in five, though small ones can be far off."}, "notes": ["The gradients are for atoms at rest. Vzz is the tensor's principal value of largest size. A coupling is the size of eQVzz/h, for the isotope's tabulated quadrupole moment Q (Stone, IAEA, INDC(NDS)-0833, 2021)."], "caution": "Some of these results are doubtful; see the notes after them.", "values": {"sites": {"Sc": {"Vzz_1e21_V_per_m2": -2.29, "asymmetry": 0.62, "isotope": "45Sc", "quadrupole_coupling_size_MHz": 12.2, "highest_NQR_line_MHz": 2.5}, "Zr": {"Vzz_1e21_V_per_m2": -4.2, "asymmetry": 0.56, "isotope": "91Zr", "quadrupole_coupling_size_MHz": 17.9, "highest_NQR_line_MHz": 5.08}, "Ga": {"Vzz_1e21_V_per_m2": 3.46, "asymmetry": 0.06, "Vzz_axis": "at 78° to its shortest bond (to Ga)", "isotope": "69Ga", "quadrupole_coupling_size_MHz": 14.3, "highest_NQR_line_MHz": 7.17}}}, "structure": {"cell": {"a": 4.234, "b": 6.723, "c": 7.353}, "sites": [["Sc", "2a", 0, 0, 0], ["Zr", "2d", 0.5, 0, 0.5], ["Ga", "8l", 0, 0.2554, 0.3338]], "relaxed_in": "r²SCAN", "starting_structure": "a calculated one from the Alexandria database"}, "ground_state": {"method": "r²SCAN", "program": "dft", "energy_above_hull_meV_per_atom": 57, "magnetic_order": "none"}, "notes_on_the_results": {"notes": ["Among the atoms of Ga, Vzz lies along 2 different directions.", "By Löwdin's projections, Ga's p orbital along the axis of Vzz holds 0.79 electrons, and the two across it 0.80 each on average. These counts move charge from anions to cations, so they compare only between sites with like neighbours, and to about 0.03 electron. In our tests an imbalance of under 0.2 electron followed the gradient poorly.", "At Sc and Zr, a coarser mesh of k-points may change the gradient by up to a quarter, or by 0.04 × 10²¹ V/m² where it is small.", "The remaining notes are on the crystal's structure and ground state.", "Another structure of this formula, one built by analogy with a form of ScZrB₄, in space group Imm2, lies 56 meV per atom below the crystal."]}, "run_times": {"this_property": ["r²SCAN single point with electric field gradients, 2 runs (6 atoms): 9 s (2,048 k-points) and 13 s (4,320 k-points) on 16 vCPUs.", "r²SCAN single point (6 atoms, 864 k-points): 20 s on 4 vCPUs (AMD EPYC).", "Together these used 7.2 vCPU-minutes."]}}